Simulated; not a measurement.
{"formula": "ZrIrIn5", "space_group": "P4/mmm", "property": "orbital make-up of the electronic states", "method": {"name": "r²SCAN, with Löwdin's projections of the states", "program": "our DFT code", "known_error": "In our tests on 61 crystals, our DFT code and VASP agreed within 0.05 eV on a centre and 1 point on a share nine times in ten, but another choice of orbitals often changes a share by 10 to 60% of itself, and typically moves a centre by 0.1 eV, or by 0.3 for an early metal's d and 0.7 for a metal's p."}, "notes": ["Our DFT code projects the states on free atoms' orbitals, made orthogonal by Löwdin's method, and our own script averages over energy, so counts and shares are approximate.", "A shell's centre is the mean energy of the middle 80% of its filled states, over all its element's atoms, and its marks are the means around their 10% and 90% points. Its count includes its share of the bonds, so a formally empty shell has one too.", "Energies are from the Fermi level, and states are counted down to −12 eV, or −17 for Zr 4d, In 5s and In 5p. A shell may have gaps between its marks, so its centre is a mean and needn't be a level. Weight in a distant band can pull a mark far out, and the centre too.", "Densities of states are of both spins, and are converged to about 5%, except beside narrow peaks and in dips. Those at the Fermi level are averaged over about 0.1 eV, so beside a steep edge they take in its tail.", "The rest of the states lies in shells that aren't named, such as most elements' outer s, or in no orbital, as between the atoms. Most metals' empty p shells aren't projected on, so their neighbours' counts and shares take in part of that weight.", "These states are calculated without spin–orbit coupling, which would split In 5p and Ir 5d."], "structure": {"cell": {"a": 4.573, "c": 7.307}, "sites": [["Zr", "1a", 0, 0, 0], ["Ir", "1b", 0, 0, 0.5], ["In", "1c", 0.5, 0.5, 0], ["In", "4i", 0, 0.5, 0.2947]], "relaxed_in": "r²SCAN", "starting_structure": "a calculated one from the Alexandria database"}, "values": {"filled_shells": {"Zr 4d": {"electrons_per_atom": 3.2, "centre_eV": -2.33, "lower_mark_eV": -5.8, "upper_mark_eV": -0.4}, "Ir 5d": {"electrons_per_atom": 8.2, "centre_eV": -2.93, "lower_mark_eV": -4.8, "upper_mark_eV": -1.4}, "In 5s": {"electrons_per_atom": 1.0, "centre_eV": -6.39, "lower_mark_eV": -9.4, "upper_mark_eV": -2.8}, "In 5p": {"electrons_per_atom": 2.0, "centre_eV": -3.94, "lower_mark_eV": -8.1, "upper_mark_eV": -1.1}}, "states_at_the_fermi_level_per_eV_per_atom": 0.42, "mean_states_per_eV_per_atom_in_ranges_from_the_fermi_level": {"−1.5 to 0 eV": 0.36, "−0.3 to 0 eV": 0.36, "0 to 0.3 eV": 0.44, "0 to 1.5 eV": 0.6}, "shares_at_the_fermi_level_percent": {"In 5p": 36, "Zr 4d": 33, "In 5s": 13, "Ir 5d": 12, "the rest": 6}, "states_at_the_fermi_level_per_eV_per_atom_of_its_element": {"Zr 4d": 0.96, "Ir 5d": 0.36, "In 5s": 0.075, "In 5p": 0.21}}, "ground_state": {"method": "r²SCAN", "program": "our DFT code", "energy_above_hull_meV_per_atom": 34, "magnetic_order": "none"}, "notes_on_the_results": {"notes": ["Within 1.5 eV of the Fermi level the density of states, per eV and atom and averaged over about 0.1 eV, is highest (0.93) at +1.20 eV. Within 1.5 eV of the Fermi level it is lowest (0.29) at −0.35 eV."]}, "run_times": {"this_property": ["Our DFT code, r²SCAN single point with density of states (7 atoms, 320 k-points, 1,764-point k-mesh for the density of states): 28 s on 4 vCPUs (AMD EPYC)."]}}